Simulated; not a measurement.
{"formula": "LaPtO3", "space_group": "C2/m", "property": "orbital make-up of the electronic states", "method": {"name": "r²SCAN, with Löwdin's projections of the states", "program": "our DFT code", "known_error": "In our tests on 61 crystals, our DFT code and VASP agreed within 0.05 eV on a centre and 1 point on a share nine times in ten, but another choice of orbitals often changes a share by 10 to 60% of itself, and typically moves a centre by 0.1 eV, or by 0.3 for an early metal's d and 0.7 for a metal's p."}, "notes": ["Our DFT code projects the states on free atoms' orbitals, made orthogonal by Löwdin's method, and our own script averages over energy, so counts and shares are approximate.", "A shell's centre is the mean energy of the middle 80% of its filled states, over all its element's atoms, and its marks are the means around their 10% and 90% points. Its count includes its share of the bonds, so a formally empty shell has one too.", "What a shell has below the lowest energy that is counted, as in the 2s bands of N, O and F, is left out, so its count can be short.", "Energies are from the valence-band top, and states are counted down to −12 eV. A shell may have gaps between its marks, so its centre is a mean and needn't be a level. Weight in a distant band can pull a mark far out, and the centre too.", "The shares of the highest filled and the lowest empty state are means over any states that are degenerate with them. Those within 0.3 eV can differ, since a flatter band nearby can outweigh that state.", "The rest of the states lies in shells that aren't named, such as most elements' outer s, or in no orbital, as between the atoms. Most metals' empty p shells aren't projected on, so their neighbours' counts and shares take in part of that weight.", "The d shell of La is wide enough to take in part of the neighbours' states, so its weight in the filled states can be too high.", "The f shell of La is empty in the free atom, so its count is mixed in from other states, and its weight in the filled states depends much on the projection.", "These states are calculated without spin–orbit coupling, which would split Pt 5d.", "The remaining notes are on the crystal's structure and ground state.", "In our tests on compounds of Rh, Ir, Pd, Pt or Au with oxygen or a halogen, the gap in r²SCAN was typically 30 to 50% narrower than HSE06's, which may itself be too wide."], "values": {"filled_shells": {"La 5d": {"electrons_per_atom": 1.1, "centre_eV": -3.95, "lower_mark_eV": -6.5, "upper_mark_eV": -1.5}, "La 4f": {"electrons_per_atom": 0.2, "centre_eV": -3.05, "lower_mark_eV": -5.8, "upper_mark_eV": -1.2}, "Pt 5d": {"electrons_per_atom": 7.9, "centre_eV": -3.47, "lower_mark_eV": -6.8, "upper_mark_eV": -0.9}, "O 2p": {"electrons_per_atom": 4.8, "centre_eV": -3.93, "lower_mark_eV": -6.7, "upper_mark_eV": -1.4}}, "shares_within_0.3_eV_of_the_valence_band_top_percent": {"Pt 5d": 51, "O 2p": 41, "La 5d": 4, "La 4f": 1, "the rest": 3}, "shares_within_0.3_eV_of_the_conduction_band_bottom_percent": {"Pt 5d": 51, "O 2p": 26, "La 5d": 9, "La 4f": 2, "the rest": 12}, "shares_of_the_highest_filled_state_percent": {"Pt 5d": 48, "O 2p": 45, "La 5d": 3, "the rest": 4}, "shares_of_the_lowest_empty_state_percent": {"Pt 5d": 51, "O 2p": 22, "La 5d": 13, "La 4f": 1, "the rest": 13}}, "structure": {"cell": {"a": 10.749, "b": 5.36, "c": 5.025, "beta": 109.89}, "sites": [["La", "4i", 0.2314, 0, 0.7198], ["Pt", "2a", 0, 0, 0], ["Pt", "2d", 0, 0.5, 0.5], ["O", "4i", 0.3107, 0, 0.2221], ["O", "8j", 0.0835, 0.2471, 0.3115]], "relaxed_in": "r²SCAN", "starting_structure": "a calculated one from the Alexandria database"}, "ground_state": {"method": "r²SCAN", "program": "our DFT code", "energy_above_hull_meV_per_atom": 52, "magnetic_order": "none"}, "run_times": {"this_property": ["Our DFT code, r²SCAN single point with density of states (10 atoms, 6×6×6 k-mesh, 12×12×12 k-mesh for the density of states): 23 s on 16 vCPUs (AMD EPYC)."]}}